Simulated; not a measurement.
{"formula": "Y4N2SeS2", "space_group": "C2/m", "property": "phonon spectrum", "method": {"name": "harmonic phonons by finite displacements in r²SCAN", "program": "The DFT code for the forces and phonopy 4.13 for the interpolation, with our own scripts for the force constants and sums", "known_error": "In our tests of r²SCAN on insulators without moments, the highest optical frequency at Γ, without any longitudinal shift, was typically 1.3% from the measured one (91 crystals) and the entropy at 298 K 1.2% (62), with nine in ten within about 6 and 4%, but one soft polar mode was 30% too low."}, "notes": ["The force constants are from frozen waves at 6 distinct wavevectors, on a superlattice that is at least 7 Å across.", "The LO–TO splitting is from Born charges and ε∞ found by perturbation theory with r²SCAN.", "The optical frequencies at Γ are without the shift of the longitudinal modes.", "On a superlattice under 10 Å across the displacements may be off by 5% or more, since it has few of the long waves on which they rest.", "The sums over the modes are given whether or not the crystal survives to each temperature, and leave out anharmonicity and thermal expansion.", "An instability between the calculated wavevectors could be missed, as could a weak one to a uniform strain.", "The Debye temperature is that of a Debye spectrum with the same mean frequency, and can lie far from the usual one, which rests on the sound waves.", "The dispersion's lines are in the reciprocal axes of the conventional cell, and run from Γ up to the wave that doubles the primitive cell. A point with * is interpolated, which is least sure for the lowest branches, and can make a real mode imaginary. At ζ = 0 the longitudinal modes have their shift for that direction. On a superlattice under 10 Å across, a low mode with * can be off by half or more, as one was in our test of HfVGe.", "Wavevectors q are in the reciprocal axes of the conventional cell.", "The remaining notes are on the crystal's structure and ground state.", "The gap in r²SCAN is typically 20 to 30% too narrow, by our tests."], "values": {"has_imaginary_modes": false, "highest_frequency_cm-1": 696, "optical_frequencies_at_gamma_cm-1": [101, 105, 112, 115, 127, 137, 155, 168, 169, 173, 207, 209, 224, 238, 242, 261, 271, 282, 339, 395, 398, 476, 575, 656], "highest_longitudinal_frequency_at_gamma_cm-1": 696, "frequencies_at_zone_boundary_cm-1": {"q = (0, 0, 1/2)": [47, 60, 67, 68, 99, 103, 128, 150, 150, 151, 158, 168, 169, 176, 227, 237, 240, 242, 264, 276, 282, 344, 390, 395, 480, 658, 683], "q = (1, 0, 1/2)": [49, 69, 86, 98, 102, 106, 115, 129, 138, 150, 153, 166, 175, 180, 207, 230, 239, 242, 264, 277, 326, 339, 398, 402, 512, 589, 667], "q = (1, 0, 0)": [78, 81, 87, 90, 92, 107, 117, 130, 131, 149, 167, 168, 174, 183, 203, 229, 239, 242, 251, 296, 302, 343, 395, 398, 506, 608, 680], "q = (1/2, 1/2, 0)": [95, 109, 115, 119, 120, 134, 137, 151, 152, 164, 166, 177, 193, 196, 205, 235, 240, 268, 270, 280, 281, 392, 398, 439, 448, 612, 618], "q = (1/2, 1/2, 1/2)": [96, 113, 118, 118, 126, 133, 134, 148, 159, 161, 166, 170, 194, 195, 201, 235, 246, 268, 269, 280, 282, 391, 397, 441, 451, 610, 618]}, "dispersion_cm-1": {"(ζ, 0, 0)": {"ζ = 0": [0, 0, 0, 101, 105, 112, 123, 137, 143, 155, 168, 169, 175, 207, 210, 224, 238, 242, 261, 282, 295, 339, 395, 398, 485, 656, 673], "ζ = 1/2*": [51, 51, 73, 95, 96, 114, 117, 125, 147, 151, 168, 168, 174, 188, 204, 230, 238, 242, 259, 283, 304, 341, 392, 396, 498, 634, 676], "ζ = 1": [78, 81, 87, 90, 92, 107, 117, 130, 131, 149, 167, 168, 174, 183, 203, 229, 239, 242, 251, 296, 302, 343, 395, 398, 506, 608, 680]}, "(0, ζ, 0)": {"ζ = 0": [0, 0, 0, 101, 110, 112, 115, 127, 137, 155, 168, 172, 173, 207, 209, 224, 242, 261, 265, 271, 282, 395, 398, 467, 476, 575, 656], "ζ = 1/2*": [102, 107, 114, 125, 129, 129, 133, 146, 153, 158, 168, 175, 193, 195, 204, 239, 241, 267, 270, 280, 282, 393, 397, 437, 455, 613, 615], "ζ = 1": [78, 81, 87, 90, 92, 107, 117, 130, 131, 149, 167, 168, 174, 183, 203, 229, 239, 242, 251, 296, 302, 343, 395, 398, 506, 608, 680]}, "(0, 0, ζ)": {"ζ = 0": [0, 0, 0, 101, 105, 112, 127, 131, 137, 155, 168, 169, 177, 207, 224, 230, 238, 242, 261, 274, 282, 339, 395, 398, 477, 656, 687], "ζ = 1/4*": [26, 34, 56, 87, 89, 123, 123, 136, 148, 153, 161, 169, 170, 194, 227, 235, 238, 242, 263, 275, 282, 342, 392, 397, 479, 657, 685], "ζ = 1/2": [47, 60, 67, 68, 99, 103, 128, 150, 150, 151, 158, 168, 169, 176, 227, 237, 240, 242, 264, 276, 282, 344, 390, 395, 480, 658, 683]}}, "density_of_states": {"bin_width_cm-1": 40, "percent_of_modes": [0, 4, 15, 17, 17, 7, 14, 3, 1, 5, 5, 3, 1, 0, 1, 4, 2, 0]}, "mean_frequency_cm-1": 244, "mean_frequency_by_element_cm-1": {"Y": 170, "N": 466, "Se": 159, "S": 211}, "debye_temperature_of_the_mean_frequency_K": 468, "widest_gap_cm-1": 53, "branch_groups": [{"branches": 21, "range_cm-1": [0, 331], "kinetic_energy_percent": {"Y": 56, "S": 28, "Se": 14}}, {"branches": 4, "range_cm-1": [339, 522], "kinetic_energy_percent": {"N": 92}}, {"branches": 2, "range_cm-1": [575, 696], "kinetic_energy_percent": {"N": 95}}], "zero_point_energy_meV_per_atom": 45.3, "vibrational_free_energy_meV_per_atom": {"50 K": 45, "100 K": 43, "200 K": 29, "298 K": 5, "600 K": -107, "1000 K": -314}, "vibrational_entropy_J_per_K_mol_atoms": {"50 K": 2.0, "100 K": 7.8, "200 K": 18.8, "298 K": 27.0, "600 K": 43.2, "1000 K": 55.6}, "isochoric_heat_capacity_J_per_K_mol_atoms": {"50 K": 4.8, "100 K": 12.2, "200 K": 19.1, "298 K": 21.7, "600 K": 24.0, "1000 K": 24.6}, "isochoric_specific_heat_at_298_K_J_per_g_K": 0.371, "mean_on_site_force_constant_N_per_m": {"Y": 184, "N": 194, "Se": 128, "S": 96}, "rms_displacement_along_one_axis_at_298_K_Å": {"Y": 0.074, "N": 0.08, "Se": 0.076, "S": 0.097}, "rms_displacement_along_one_axis_at_0_K_Å": {"Y": 0.037, "N": 0.055, "Se": 0.039, "S": 0.054}, "rms_displacement_by_axis_at_298_K_Å": {"Y": {"a": 0.076, "b": 0.071, "c": 0.074}, "N": {"a": 0.087, "b": 0.077, "c": 0.081}, "Se": {"a": 0.084, "b": 0.074, "c": 0.071}, "S": {"a": 0.083, "b": 0.077, "c": 0.096}}}, "structure": {"cell": {"a": 12.991, "b": 3.854, "c": 10.015, "beta": 128.26}, "sites": [["Y", "4i", 0.2411, 0, 0.3551], ["Y", "4i", 0.4378, 0, 0.1547], ["N", "4i", 0.3563, 0, 0.6364], ["Se", "2a", 0, 0, 0], ["S", "4i", 0.1746, 0, 0.7822]], "relaxed_in": "r²SCAN", "starting_structure": "a calculated one, made by putting other elements into a structure from the Materials Project or the Crystallography Open Database and relaxing it with the learned potential PET-OMat"}, "ground_state": {"method": "r²SCAN", "program": "dft", "energy_above_hull_meV_per_atom": 19, "magnetic_order": "none"}, "notes_on_the_results": {"notes": ["The zone's boundary is listed only where a wave doubles the cell. The softest mode there has 54% of its kinetic energy on Y, 29% on Se and 14% on S, and moves the atoms mostly along a. Se moves furthest."]}, "run_times": {"this_property": ["r²SCAN single point, 21 runs (9 atoms, 128 k-points): 21 to 34 s each on 4 vCPUs, summing to 9.6 min.", "r²SCAN single point, 60 runs (18 atoms, 64 k-points): 9 to 20 s each on 16 vCPUs (AMD EPYC), summing to 13 min.", "r²SCAN DFPT permittivity and Born charges with their ground state (9 atoms, 81 k-points, further k-points of its own for the field's response): 19 s on 16 vCPUs (AMD EPYC).", "phonopy, phonon spectrum and thermal properties from given force constants (9 atoms): 4 s on 4 vCPUs (AMD EPYC).", "phonopy, phonon density of states from given force constants (9 atoms): 3 s on 4 vCPUs (AMD EPYC).", "phonopy, phonon dispersion from given force constants (9 atoms): 2 s on 4 vCPUs (AMD EPYC).", "Together these used 4.3 vCPU-hours."]}}